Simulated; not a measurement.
{"formula": "BiScS3", "space_group": "P2_1/m", "property": "lattice thermal conductivity", "of": {"temperature_K": 300}, "method": {"name": "the phonons' Boltzmann equation with three-phonon, four-phonon and isotope scattering, and wave-like tunnelling between branches, on forces from r²SCAN+rVV10", "program": "The DFT code, phono3py 4.13 and FourPhonon 1.3, with our own scripts for the force constants", "known_error": "In our test of r²SCAN near 300 K on 44 crystals that are bonded in three dimensions, it lay typically 13% above single crystals' measured values and 50% above polycrystals', and one in ten was off by a factor of 2."}, "notes": ["The crystal is taken as perfectly ordered, and any mixing of its elements on one kind of site, as in a solid solution, would usually lower the conductivity, and greatly if their masses differ widely.", "The conductivity is a mean over directions, for the perfect lattice as it is at 0 K, whether or not that survives to this temperature.", "The force constants were fitted to the forces in 142 randomly displaced supercells, with Born charges found by perturbation theory with r²SCAN.", "The strongest bonds set the cubic forces' share, which says little of a loosely held atom.", "The carriers' medians are weighted by the heat that each mode carries, and that of the free path needn't be the product of the other two. These medians follow whichever modes still carry the heat, so more scattering can raise them.", "The carriers' speed along a direction is only its part that way, and the figures that name no direction are of the mean.", "Branches are counted from the lowest at each wavevector.", "The phonons' mesh has 765 wavevectors, and a listed mode's share of the heat is that of all its equivalent wavevectors together. The modes nearest Γ also stand for the longer waves that the mesh misses, so their shares, and those of the lowest frequencies, depend on the mesh.", "Tunnelling between branches is in the conductivity, and is left out of the shares of the heat and of the medians.", "The grains' walls are taken to scatter every phonon. The values by axis within one grain have the bulk crystal's tunnelling.", "An element's sites are numbered in the order in which the structure lists them.", "Wavevectors q are in the reciprocal axes of the conventional cell.", "The vibrations are calculated without spin–orbit coupling, which can shift them with such heavy atoms.", "The remaining notes are on the crystal's structure and ground state.", "Without spin–orbit coupling, the gap in r²SCAN+rVV10 of a compound of Pb, Bi or Po can be far wider than the real one, as it is in PbTe and Bi₂Te₃.", "With spin–orbit coupling a gap in r²SCAN+rVV10 is usually too narrow, so it needn't be nearer the real one than the gap without."], "caution": "Some of these results are doubtful; see the notes after them.", "values": {"conductivity_W_per_m_K": 3.0, "conductivity_by_axis_W_per_m_K": {"a": 2.2, "b": 4.7, "c": 1.8}, "principal_conductivities_W_per_m_K": [1.5, 2.8, 4.7], "isotopically_pure_conductivity_W_per_m_K": 3.0, "conductivity_in_100_nm_grains_W_per_m_K": 2.0, "conductivity_by_axis_within_one_100_nm_grain_W_per_m_K": {"a": 1.4, "b": 3.5, "c": 1.1}, "frequency_below_which_heat_is_carried_in_100_nm_grains_cm-1": {"50%": 60, "90%": 199}, "percent_of_heat_by_the_lowest_three_branches_in_100_nm_grains": 40, "lattice_thermal_diffusivity_mm2_per_s": 2.0, "isochoric_heat_capacity_MJ_per_m3_K": 1.52, "heat_carriers": {"median_free_path_nm": 28, "median_speed_km_per_s": 2.1, "median_lifetime_ps": 15, "percent_of_heat_capacity_that_carries_half_the_heat": 1.2}, "heat_carriers_along_the_best_direction": {"median_speed_km_per_s": 1.6, "median_lifetime_ps": 9.2, "percent_of_heat_capacity_that_carries_half_the_heat": 2.2}, "heat_carriers_along_the_worst_direction": {"median_speed_km_per_s": 1.2, "median_lifetime_ps": 20, "percent_of_heat_capacity_that_carries_half_the_heat": 0.42}, "frequency_below_which_heat_is_carried_cm-1": {"50%": 34, "90%": 162}, "percent_of_heat_by_frequency_cm-1": {"0 to 25": 37, "25 to 50": 23, "50 to 75": 12, "75 to 100": 7, "100 to 125": 6, "125 to 150": 5, "150 to 175": 3, "175 to 200": 2, "200 to 225": 1, "225 to 250": 1, "over 250": 4}, "percent_of_heat_by_branch": {"1": 23, "2": 19, "3": 14, "4": 6, "5": 10, "6": 2, "7 to 30": 26}, "modes_that_carry_the_most_heat": [{"branch": 1, "at": "q = (1/9, 0, −1/5)", "equivalent_wavevectors": 2, "frequency_cm-1": 12, "speed_km_per_s": 3.9, "lifetime_ps": 64, "percent_of_heat": 3.1}, {"branch": 1, "at": "q = (1/9, 0, 0)", "equivalent_wavevectors": 2, "frequency_cm-1": 14, "speed_km_per_s": 2.8, "lifetime_ps": 120, "percent_of_heat": 2.7}, {"branch": 2, "at": "q = (0, 1/17, 0)", "equivalent_wavevectors": 2, "frequency_cm-1": 13, "speed_km_per_s": 2.5, "lifetime_ps": 170, "percent_of_heat": 2.5}, {"branch": 3, "at": "q = (0, 1/17, 0)", "equivalent_wavevectors": 2, "frequency_cm-1": 24, "speed_km_per_s": 4.4, "lifetime_ps": 53, "percent_of_heat": 2.5}, {"branch": 2, "at": "q = (1/9, 0, 0)", "equivalent_wavevectors": 2, "frequency_cm-1": 14, "speed_km_per_s": 2.1, "lifetime_ps": 160, "percent_of_heat": 2.1}, {"branch": 1, "at": "q = (1/9, 1/17, 0)", "equivalent_wavevectors": 4, "frequency_cm-1": 17, "speed_km_per_s": 2.6, "lifetime_ps": 59, "percent_of_heat": 2.0}, {"branch": 3, "at": "q = (1/9, 0, 0)", "equivalent_wavevectors": 2, "frequency_cm-1": 22, "speed_km_per_s": 3.3, "lifetime_ps": 58, "percent_of_heat": 1.9}, {"branch": 3, "at": "q = (0, 0, 1/5)", "equivalent_wavevectors": 2, "frequency_cm-1": 27, "speed_km_per_s": 4.4, "lifetime_ps": 28, "percent_of_heat": 1.7}], "heat_capacity_weighted_anharmonic_linewidth_percent_of_frequency": 2.3, "cubic_forces_at_classical_thermal_displacements_percent_of_harmonic": 19, "four_phonon_percent_of_heat_carrying_phonons_scattering": 9, "tunnelling_percent_of_conductivity": 6}, "structure": {"cell": {"a": 6.365, "b": 3.831, "c": 10.6, "beta": 103.85}, "sites": [["Bi", "2e", 0.1316, 0.25, 0.1599], ["Sc", "2e", 0.2622, 0.25, 0.5174], ["S", "2e", 0.5184, 0.25, 0.3557], ["S", "2e", 0.7262, 0.25, 0.9698], ["S", "2e", 0.9536, 0.25, 0.6301]], "relaxed_in": "r²SCAN+rVV10", "starting_structure": "a calculated one from the Alexandria database"}, "ground_state": {"method": "r²SCAN+rVV10", "program": "dft", "energy_above_hull_meV_per_atom": 50, "magnetic_order": "none"}, "notes_on_the_results": {"notes": ["The direction of the lowest principal value lies 26° from c.", "The conductivity would be 10% higher without four-phonon scattering, and 3% lower in the relaxation-time approximation.", "Our own correction for the longest sound waves, which phono3py's mesh samples poorly, gives 13% of the conductivity.", "Tunnelling isn't calculated again for the mean values without four-phonon scattering, with one isotope of each element and in grains, but is held at 0.19 W/(m K).", "By the fitted force constants, the lowest optical mode at Γ is 42 cm⁻¹, moving the atoms mostly along a, with 90% of its kinetic energy on Bi; and the lowest mode of the waves that double the cell, at q = (0, 0, 1/2), is 14 cm⁻¹, moving the atoms mostly along a, with 51% of its kinetic energy on Bi, 32% on S (12% on S1 and 11% on S3) and 18% on Sc. Under 40 cm⁻¹ the fit can be off by tens of cm⁻¹, and can hide a weak instability.", "In its harmonic spectrum, by frozen waves, a mode at Γ or on the zone's boundary is too soft, beside the calculation's noise, to be sure of its frequency or that it's real."]}, "run_times": {"this_property": ["Drawing of randomly displaced supercells: 1 s on 4 vCPUs (AMD EPYC).", "r²SCAN+rVV10 single point, 146 runs: from 8 s (30 atoms, 12 k-points) to 41 s (50 atoms, 2×2×2 k-mesh) on 16 vCPUs, summing to 36 min.", "r²SCAN DFPT permittivity and Born charges with their ground state (10 atoms, 60 k-points, further k-points of its own for the field's response): 23 s on 16 vCPUs (AMD EPYC).", "phono3py and FourPhonon, phonon Boltzmann transport with three-phonon scattering and randomly sampled four-phonon processes, after a fit of force constants to given forces (10 atoms, 765 three-phonon q-points): 5.3 min on 16 vCPUs (AMD EPYC).", "Together these used 11 vCPU-hours."]}}